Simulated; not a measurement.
{"step": "Al(CH3)3* → Al(CH3)2* + CH3*", "covered_by": "Br*, 6 in the cell, or 5.3 a nm²", "face": "Mo(110)", "about": "Part of a network of reactions for the thermal atomic layer deposition of Mo on itself. The slab was cut from the crystal at rev-vdW-DF2's lattice (a = 3.149 Å), and is 6.7 Å thick, with its lowest 50% of atoms held. In rev-vdW-DF2's tests of this slab with Cl, CO and an adatom, a finer k-mesh than the energies' moved an energy of adsorption by up to 0.03 eV (1.5%), a wider cell (where the site was the same) by 0.02 eV (0.8%), and more held layers by 0.02 eV (0.9%), where the percentages are of those energies' mean size. ", "method": "Plane-wave PAW DFT in our DFT code. rev-vdW-DF2 made the structures and vibrations, from starts that learned potentials proposed, and r²SCAN+rVV10, optB88-vdW and RPBE are single points on those structures. optB88-vdW is close kin to rev-vdW-DF2, so their agreement shows little. RPBE has no dispersion, so it binds large fragments too weakly, to the slab and to each other. A star marks what is adsorbed. Energies are electronic, with no zero-point energy unless they say so. PET-MAD ran with D3 dispersion. The slab is Mo64, with its lowest 32 atoms held, in a cell of 1.12 nm² by 25 Å, with a dipole correction. Its k-mesh is 2×2 shifted for structures and 3×3 for energies, which are extrapolated from a Gaussian smearing of 0.2 eV. Each energy had a search for lower electronic states. rev-vdW-DF2's also tested for a magnet, and the other methods have spin only where it found one. In a bond or a structure the slab's atoms are marked (s) and the layer's (l), and z is from the slab's highest atom under the layer alone. Atoms count as bonded within 1.22 times the sum of their covalent radii plus 0.1 Å, and hollows of different stacking aren't told apart. Wavenumbers are with the slab held still, so by the reduced mass the stretch of a bond to one of its atoms is too low, by up to about half where that atom is much the lighter. The layer is held still too, so the stretch of a heavy atom's bond to one of its light atoms can be several times too low. The layer's copies are spectators, and whatever the equation names is added to them. Every structure has that same count, which stay whole on the slab but are arranged anew, and its energy is taken against the layer alone, as its own search arranged it, which needn't be the lowest way. What is added can squeeze the spectators into the rest of a small cell, which can cost more than on a wide face at this coverage. Only a metal atom that is added, bare or in a complex, may bond to spectators, and not if one of its ligands is their like. Any other bond to one counts as another species, and so as another step. Whether such a layer would form, or last at a process's temperature, isn't tested here. Each reactant and product is at its lowest found, in a cell of its own with the whole layer. But Al(CH3)3* was sought by landing the free molecule, so a lower form may lie behind a barrier. A path may pass through such a form, and the values still count from the given one.", "the_layer_alone_in_rev-vdW-DF2": {"copies_by_their_bonds": {"Br to 3 Mo": 6}}, "search": "The learned potential PET-MAD began 18 scans and 40 guesses with the bonds half made, tried tops in 64 further arrangements of the spectators, and refined the lowest. DFT tried 4 of its lowest paths, and a lower one may exist. Moves between sites, of the spectators too, are taken to be faster than the step.", "known_errors": ["Against 15 barriers of small molecules on Ru, Rh, Ir and NiAl, derived from measurements (three are those of functionals that match molecular beams, one of them RPBE), the mean absolute error was 0.41 eV (46% of the mean size) in rev-vdW-DF2, 0.50 (55%) in r²SCAN+rVV10, 0.35 (39%) in optB88-vdW and 0.16 (18%) in RPBE. On average rev-vdW-DF2 put the 7 from the gas 0.56 eV (77%) too low, the 5 splittings on the surface 0.29 eV (31%) too low and the 3 recombinations 0.28 eV (22%) too high. In rev-vdW-DF2, 29 differences between them of over 0.2 eV (0.87 on average) were 58% off, and 86% had the right sign. So rev-vdW-DF2 missed our pass mark (0.2 eV and 25%, with differences under 50% off and 85% right in sign). RPBE met it. Trends between faces are barely tested. No measured case had a halogen, a precursor or a large ligand, or was on Mo or a silicide.", "In all 26 whole reactions that were checked against tabulated enthalpies (of metal halides, carbonyls and RuO₄), all four methods put the way from the gaseous precursor to the film too far uphill, by a mean 1.6 to 1.9 eV a molecule (47% to 57% of the mean size). Their spread doesn't show this error, and how it's shared among the steps is unknown.", "That check is of clean faces. Among spectators only two values were checked, water's binding among O on Ru and CO's barrier to burning among O on Rh (with 0.44 of a layer, against the measured 0.5), and the mean absolute error was 0.18 eV (20% of the mean size) in rev-vdW-DF2, 0.33 (37%) in r²SCAN+rVV10, 0.18 (21%) in optB88-vdW and 0.27 (30%) in RPBE. These are too few for a pass.", "A lower arrangement may exist. A fragment that is no step's reactant has seldom had such a start.", "Of 161 random states and tops on covered faces, a search twice as long from another seed found one lower by over 0.1 eV for 29 (18%), by 1.12 eV at most, and only a higher one for 25. It found one for 1 of the 2 that had none.", "In 14 random cases with no spin in the narrower cells, VASP's r²SCAN+rVV10 gave the saddles' heights over their two ends within 0.008 eV of this program's on average (1.0% of their mean size), and 0.04 eV at worst."], "outcome": "The top is a saddle that was converged on DFT's forces, with a negative curvature along its mode. DFT relaxations from its two sides gave the structures before and after it. Those could stop at 0.05 eV/Å, so either may be a shelf and no true minimum. The Al–C distance is already 2.76 Å in the minimum before this saddle, which is past what counts as a bond. DFT also followed that first stretch, and its top lies 0.01 eV lower in rev-vdW-DF2.", "top_above_the_reactants_eV": {"covered": {"rev-vdW-DF2": 0.16, "r²SCAN+rVV10": 0.21, "optB88-vdW": 0.24, "RPBE": 0.21, "range": "0.08 eV, 39% of their mean size (0.08 eV without RPBE)"}}, "top_above_the_free_molecule_eV": {"covered": {"rev-vdW-DF2": -0.88, "r²SCAN+rVV10": -1.09, "optB88-vdW": -0.77, "RPBE": 0.86, "range": "1.95 eV, 217% of their mean size (0.32 eV without RPBE)", "signs": "differ, but only by RPBE's"}}, "entrance": "PET-MAD pressed the molecule through the layer onto the slab and lifted it off in several ways, and DFT relaxed only the highest point of the lowest one or two, with the height of its centre held and springs that keep its bonds from stretching far, which can raise it. A point whose layer then moved by over 0.8 Å is passed over, so the easiest way in may be lower. It lay 3.3 Å from the slab, and at -0.25 eV against the free molecule in rev-vdW-DF2. So no clear barrier over the gas was seen, but the potential may hide one further in. The layer moved by up to 0.3 Å in that relaxation, so a point further in may lie higher.", "rates": {"about": "By transition-state theory, at kT/h over the highest in free energy of the top and the two sides, with no tunnelling, diffusion or count of equivalent paths. Where two fragments meet, a constant is per site, and is to be multiplied by both coverages. The adsorbate's atoms vibrate harmonically on a rigid slab, with imaginary modes and those under 50 cm⁻¹ raised to that, which understates the entropy of what is loosely bound. They leave out the layer's own vibrations and the entropy of its arrangements. The products apart have no energy here, so no rise to them is counted.", "°C": [200, 300, 400], "forward": {"rev-vdW-DF2_zero_point_change_to_the_top_eV": -0.02, "rev-vdW-DF2_prefactor_over_the_top_at_300_°C_per_s": "2.6e+12", "log10_rate_constant_per_s": {"rev-vdW-DF2": [10.9, 11.2, 11.4], "r²SCAN+rVV10": [10.4, 10.8, 11.0], "optB88-vdW": [10.1, 10.5, 10.8], "RPBE": [10.4, 10.8, 11.0], "range": [0.8, 0.7, 0.6], "range_without_RPBE": [0.8, 0.7, 0.6]}}, "from_the_gas": {"about": "Of an ideal gas that is trapped at every collision, and then either leaves or takes this step, on 15 sites a nm². It assumes a free way to where the path begins, which may be a ready hole in the layer, so the real chance may be orders of magnitude lower.", "collisions_per_site_and_s_at_10_Pa": [9500.0, 8600.0, 8000.0], "log10_chance_per_collision_if_the_way_in_is_free": {"rev-vdW-DF2": [0.0, 0.0, -0.2], "r²SCAN+rVV10": [0.0, 0.0, 0.0], "optB88-vdW": [0.0, -0.2, -0.7], "RPBE": [-15.8, -14.1, -12.9], "range": [15.8, 14.1, 12.9], "range_without_RPBE": [0.0, 0.2, 0.7]}}}, "in_rev-vdW-DF2": {"apart": {"Al(CH3)3*": "Al to 3 Mo; C to 1 Mo (×2)"}, "along_the_path": {"before": {"eV_against_the_top_on_the_structures_mesh": -0.04, "parting_Al1–C6_Å": 2.76, "bonded": "Al to 4 Mo; C to 1 Mo; C to 2 Mo; H to 1 Mo"}, "top": {"eV_against_the_top_on_the_structures_mesh": 0.0, "parting_Al1–C6_Å": 3.01, "bonded": "Al to 4 Mo; C to 1 Mo; C to 2 Mo"}, "after": {"eV_against_the_top_on_the_structures_mesh": -0.09, "parting_Al1–C6_Å": 3.42, "bonded": "Al to 3 Mo; C to 1 Mo; C to 3 Mo; H to 1 Mo; Al to a spectator's Br"}}, "at_the_top": {"bonds_to_the_slab_Å": {"Al1–Mo(s)": [2.69, 2.78, 2.79, 3.32], "C2–Mo(s)": [2.47], "C6–Mo(s)": [2.34, 2.39]}, "own_bonds_Å": {"Al1–C2": 2.07, "Al1–C10": 1.97}, "bader_charge_e": -0.15, "bader_charges_e": {"Al1": 1.68, "C2": -0.72, "C6": -0.5, "C10": -0.69}, "work_function_eV": {"the_layer_alone": 4.43, "with_it": 4.34}, "wavenumbers_cm-1": "230i 68 95 124 151 166 198 200 208 273 284 319 351 461 482 505 612 620 626 642 676 1126 1168 1176 1313 1327 1369 1372 1399 1404 2736 2809 2846 2932 2933 2995 2999 3005 3027", "to_the_nearest_spectators_Å": ["H5–Br(l) 2.83", "H9–Br(l) 3.01", "Al1–Br(l) 3.03"], "structure_Å": "Al1 0.00 0.00 2.11; C2 -1.69 1.13 2.50; H3 -2.52 1.65 1.96; H4 -1.21 1.93 3.09; H5 -2.19 0.43 3.18; C6 -0.54 -2.96 1.96; H7 -1.41 -2.32 2.23; H8 0.29 -2.76 2.65; H9 -0.94 -3.97 2.22; C10 0.64 -0.41 3.93; H11 0.71 0.53 4.51; H12 -0.08 -1.06 4.46; H13 1.62 -0.89 3.96; Mo(s) -0.67 -1.70 0.00; Mo(s) -1.58 0.96 0.04; Mo(s) 2.02 -1.51 -0.05; Mo(s) 1.22 0.99 -0.07; Mo(s) 0.20 -4.17 0.04; Br(l) -4.39 -0.98 2.08; Br(l) -3.90 -4.53 2.17; Br(l) 1.48 2.65 2.07"}}, "notes": ["On the clean face's lowest proposed path DFT found no saddle, as it only falls towards the products, so there is no top to compare.", "In RPBE the reactant lies above the free molecule at this structure, so barriers and rates from that state mean little there."], "doubts": ["Some of these results are doubtful; see the notes after them."], "notes_on_the_results": {"doubts": ["In rev-vdW-DF2 1 of 6 starts of Al(CH3)3* didn't stay as they were. The lowest of those became Al(CH3)2* + CH3*, 0.16 eV below the given state, which may be short-lived.", "In rev-vdW-DF2 3 of 5 starts of Al(CH3)3* on the clean face didn't stay as they were. The lowest of those became Al(CH3)* + 2 CH3*, 1.31 eV below the given state, which may be short-lived."]}, "run_times": ["a search for a fragment's layers with the learned potential PET-MAD (78 atoms): 1,186 s on 16 vCPUs (AMD EPYC).", "anneals by molecular dynamics, and relaxations with a learned potential, and not DFT (70 atoms): 137 s on one shared H100.", "relaxations with a learned potential, and not DFT (70 atoms): 1 s on one shared H100.", "rev-vdW-DF2 relaxation of a slab in our DFT code, 5 runs (70 atoms): 35 to 579 s each on 16 vCPUs (AMD EPYC, Intel Xeon).", "rev-vdW-DF2 single point on a slab in our DFT code, with a search for lower electronic states, 4 runs (70 to 83 atoms): 18 to 619 s each on 16 vCPUs (AMD EPYC, Intel Xeon).", "a search for a fragment's poses with the learned potential PET-MAD (77 atoms): 574 s on 16 vCPUs (AMD EPYC).", "a search for a step's saddles with the learned potential PET-MAD, 2 runs (77 to 83 atoms): 784 to 877 s each on 16 vCPUs (AMD EPYC, Intel Xeon).", "a search for a fragment's poses among spectators with the learned potential PET-MAD (83 atoms): 526 s on 16 vCPUs (Intel Xeon).", "rev-vdW-DF2 search for a saddle and its ends in our DFT code, with the learned potential PET-MAD choosing the steps, 2 runs (83 atoms): 1,021 to 1,486 s each on 16 vCPUs (AMD EPYC, Intel Xeon).", "r²SCAN+rVV10 single point on a slab in our DFT code, with a search for lower electronic states, 2 runs (70 to 83 atoms): 139 to 157 s each on 16 vCPUs (AMD EPYC).", "optB88-vdW single point on a slab in our DFT code, with a search for lower electronic states, 2 runs (70 to 83 atoms): 65 to 88 s each on 16 vCPUs (AMD EPYC, Intel Xeon).", "RPBE single point on a slab in our DFT code, with a search for lower electronic states, 2 runs (70 to 83 atoms): 48 to 53 s each on 16 vCPUs (AMD EPYC, Intel Xeon).", "rev-vdW-DF2 force constants of an adsorbate by finite differences in our DFT code, 3 runs (83 atoms): 628 to 1,294 s each on 16 vCPUs (AMD EPYC, Intel Xeon)."]}